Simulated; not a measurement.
{"formula": "KY(NH2)4", "space_group": "C2/c", "property": "infrared spectrum", "method": {"name": "r²SCAN, from the harmonic vibrations at Γ and the Born charges", "program": "dft", "known_error": "In our tests of r²SCAN on 200 measured infrared and Raman lines of 41 crystals, half of the frequencies were within 1.6% and nine in ten within 7%, soft ones worst, but no intensity was compared with a measurement."}, "notes": ["By symmetry, the optical modes are 20Ag + 22Bg, seen in Raman spectra alone; and 19Au + 20Bu, seen in infrared spectra alone.", "Only a few kinds of bond are examined in naming a mode's motion, so it may also stretch others.", "The lines are at their harmonic, transverse frequencies, and a negative one is imaginary. Stability away from Γ wasn't calculated. Intensities are areas, averaged over directions and for a mole of the formula as it's written. A relative one has the largest as 100, and is null where symmetry forbids the line. Brackets give the direction of the field that is absorbed. Only the main shares of the kinetic energy are given.", "Harmonic stretches of bonds to H lie several per cent above the real ones.", "The remaining notes are on the crystal's structure and ground state.", "The gap in r²SCAN is typically 20 to 30% too narrow, by our tests."], "caution": "Some of these results are doubtful; see the notes after them.", "structure": {"cell": {"a": 7.233, "b": 16.556, "c": 5.931, "beta": 120.32}, "sites": [["K", "4e", 0, 0.1945, 0.25], ["Y", "4e", 0, 0.434, 0.25], ["N", "8f", 0.2137, 0.4544, 0.7115], ["N", "8f", 0.2115, 0.3349, 0.2036], ["H", "8f", 0.1355, 0.0224, 0.2051], ["H", "8f", 0.1406, 0.1483, 0.7607], ["H", "8f", 0.1488, 0.3059, 0.0282], ["H", "8f", 0.216, 0.416, 0.8477]], "relaxed_in": "r²SCAN", "starting_structure": "a calculated one from the Materials Project"}, "values": {"infrared_active_lines": 39, "strongest_line_cm-1": null, "as_calculated_for_the_unstable_structure": {"strongest_line_cm-1": 362, "its_intensity_km_per_mol": 314, "total_intensity_km_per_mol": 3463, "highest_polar_longitudinal_frequency_cm-1": 3502, "lines": [{"frequency_cm-1": -97, "symmetry": "Bu (⊥ b)", "relative_intensity": 5, "raman_active": false, "kinetic_energy": "H 50%, N 24%, K 16%"}, {"frequency_cm-1": 11, "symmetry": "Bg", "relative_intensity": null, "raman_active": true, "kinetic_energy": "K 35%, N 31%, H 30%"}, {"frequency_cm-1": 29, "symmetry": "Bg", "relative_intensity": null, "raman_active": true, "kinetic_energy": "Y 49%, N 21%, H 20%"}, {"frequency_cm-1": 77, "symmetry": "Bu (⊥ b)", "relative_intensity": 0, "raman_active": false, "kinetic_energy": "K 57%, Y 26%"}, {"frequency_cm-1": 96, "symmetry": "Ag", "relative_intensity": null, "raman_active": true, "kinetic_energy": "K 71%"}, {"frequency_cm-1": 109, "symmetry": "Bg", "relative_intensity": null, "raman_active": true, "kinetic_energy": "K 65%, N 17%"}, {"frequency_cm-1": 121, "symmetry": "Au (∥ b)", "relative_intensity": 7, "raman_active": false, "kinetic_energy": "K 64%, Y 17%"}, {"frequency_cm-1": 122, "symmetry": "Bg", "relative_intensity": null, "raman_active": true, "kinetic_energy": "N 58%, H 21%, Y 18%", "motion": "shifts NH₂ groups"}, {"frequency_cm-1": 129, "symmetry": "Bu (⊥ b)", "relative_intensity": 18, "raman_active": false, "kinetic_energy": "K 65%, N 20%"}, {"frequency_cm-1": 136, "symmetry": "Bg", "relative_intensity": null, "raman_active": true, "kinetic_energy": "K 56%, N 28%"}, {"frequency_cm-1": 146, "symmetry": "Ag", "relative_intensity": null, "raman_active": true, "kinetic_energy": "Y 69%, N 22%"}, {"frequency_cm-1": 147, "symmetry": "Bu (⊥ b)", "relative_intensity": 17, "raman_active": false, "kinetic_energy": "N 68%, H 23%", "motion": "shifts NH₂ groups"}, {"frequency_cm-1": 155, "symmetry": "Ag", "relative_intensity": null, "raman_active": true, "kinetic_energy": "N 72%, K 16%", "motion": "shifts NH₂ groups"}, {"frequency_cm-1": 156, "symmetry": "Au (∥ b)", "relative_intensity": 0, "raman_active": false, "kinetic_energy": "N 74%, H 25%", "motion": "shifts NH₂ groups"}, {"frequency_cm-1": 160, "symmetry": "Bg", "relative_intensity": null, "raman_active": true, "kinetic_energy": "Y 57%, K 20%, N 20%"}, {"frequency_cm-1": 168, "symmetry": "Au (∥ b)", "relative_intensity": 74, "raman_active": false, "kinetic_energy": "N 62%, H 19%", "motion": "shifts NH₂ groups"}, {"frequency_cm-1": 181, "symmetry": "Bu (⊥ b)", "relative_intensity": 47, "raman_active": false, "kinetic_energy": "N 74%", "motion": "shifts NH₂ groups"}, {"frequency_cm-1": 190, "symmetry": "Bg", "relative_intensity": null, "raman_active": true, "kinetic_energy": "N 74%, Y 16%", "motion": "shifts NH₂ groups"}, {"frequency_cm-1": 195, "symmetry": "Ag", "relative_intensity": null, "raman_active": true, "kinetic_energy": "N 70%, H 27%", "motion": "shifts NH₂ groups"}, {"frequency_cm-1": 218, "symmetry": "Ag", "relative_intensity": null, "raman_active": true, "kinetic_energy": "N 78%", "motion": "shifts NH₂ groups"}, {"frequency_cm-1": 223, "symmetry": "Au (∥ b)", "relative_intensity": 17, "raman_active": false, "kinetic_energy": "N 71%, H 24%", "motion": "shifts NH₂ groups"}, {"frequency_cm-1": 240, "symmetry": "Bu (⊥ b)", "relative_intensity": 21, "raman_active": false, "kinetic_energy": "N 56%, H 39%", "motion": "shifts NH₂ groups"}, {"frequency_cm-1": 260, "symmetry": "Bg", "relative_intensity": null, "raman_active": true, "kinetic_energy": "N 56%, H 35%"}, {"frequency_cm-1": 279, "symmetry": "Bu (⊥ b)", "relative_intensity": 100, "raman_active": false, "kinetic_energy": "N 78%", "motion": "shifts NH₂ groups"}, {"frequency_cm-1": 286, "symmetry": "Ag", "relative_intensity": null, "raman_active": true, "kinetic_energy": "N 91%", "motion": "shifts NH₂ groups"}, {"frequency_cm-1": 293, "symmetry": "Au (∥ b)", "relative_intensity": 34, "raman_active": false, "kinetic_energy": "N 70%, H 19%", "motion": "shifts NH₂ groups"}, {"frequency_cm-1": 293, "symmetry": "Bg", "relative_intensity": null, "raman_active": true, "kinetic_energy": "N 75%, H 23%", "motion": "shifts NH₂ groups"}, {"frequency_cm-1": 320, "symmetry": "Ag", "relative_intensity": null, "raman_active": true, "kinetic_energy": "H 93%", "motion": "turns NH₂ groups"}, {"frequency_cm-1": 331, "symmetry": "Au (∥ b)", "relative_intensity": 25, "raman_active": false, "kinetic_energy": "H 68%, N 24%", "motion": "turns NH₂ groups"}, {"frequency_cm-1": 333, "symmetry": "Bu (⊥ b)", "relative_intensity": 53, "raman_active": false, "kinetic_energy": "N 51%, H 29%, Y 20%", "motion": "shifts NH₂ groups"}, {"frequency_cm-1": 341, "symmetry": "Au (∥ b)", "relative_intensity": 90, "raman_active": false, "kinetic_energy": "N 67%, H 27%", "motion": "shifts NH₂ groups"}, {"frequency_cm-1": 347, "symmetry": "Bu (⊥ b)", "relative_intensity": 72, "raman_active": false, "kinetic_energy": "N 77%", "motion": "shifts NH₂ groups"}, {"frequency_cm-1": 351, "symmetry": "Bg", "relative_intensity": null, "raman_active": true, "kinetic_energy": "N 74%", "motion": "shifts NH₂ groups"}, {"frequency_cm-1": 358, "symmetry": "Bg", "relative_intensity": null, "raman_active": true, "kinetic_energy": "N 69%, H 19%", "motion": "shifts NH₂ groups"}, {"frequency_cm-1": 362, "symmetry": "Bu (⊥ b)", "relative_intensity": 100, "raman_active": false, "kinetic_energy": "H 76%, N 16%", "motion": "turns NH₂ groups"}, {"frequency_cm-1": 363, "symmetry": "Ag", "relative_intensity": null, "raman_active": true, "kinetic_energy": "N 76%, H 18%", "motion": "shifts NH₂ groups"}, {"frequency_cm-1": 376, "symmetry": "Bg", "relative_intensity": null, "raman_active": true, "kinetic_energy": "H 80%, N 18%", "motion": "turns NH₂ groups"}, {"frequency_cm-1": 394, "symmetry": "Ag", "relative_intensity": null, "raman_active": true, "kinetic_energy": "H 55%, N 40%"}, {"frequency_cm-1": 404, "symmetry": "Bu (⊥ b)", "relative_intensity": 68, "raman_active": false, "kinetic_energy": "H 93%", "motion": "turns NH₂ groups"}, {"frequency_cm-1": 407, "symmetry": "Au (∥ b)", "relative_intensity": 0, "raman_active": false, "kinetic_energy": "N 75%, H 25%", "motion": "shifts NH₂ groups"}, {"frequency_cm-1": 409, "symmetry": "Au (∥ b)", "relative_intensity": 58, "raman_active": false, "kinetic_energy": "H 72%, N 28%", "motion": "turns NH₂ groups"}, {"frequency_cm-1": 419, "symmetry": "Ag", "relative_intensity": null, "raman_active": true, "kinetic_energy": "N 60%, H 39%", "motion": "shifts NH₂ groups"}, {"frequency_cm-1": 431, "symmetry": "Bg", "relative_intensity": null, "raman_active": true, "kinetic_energy": "H 92%", "motion": "turns NH₂ groups"}, {"frequency_cm-1": 445, "symmetry": "Bu (⊥ b)", "relative_intensity": 2, "raman_active": false, "kinetic_energy": "H 93%", "motion": "turns NH₂ groups"}, {"frequency_cm-1": 451, "symmetry": "Au (∥ b)", "relative_intensity": 72, "raman_active": false, "kinetic_energy": "H 80%, N 20%", "motion": "turns NH₂ groups"}, {"frequency_cm-1": 487, "symmetry": "Ag", "relative_intensity": null, "raman_active": true, "kinetic_energy": "H 86%", "motion": "turns NH₂ groups"}, {"frequency_cm-1": 490, "symmetry": "Bg", "relative_intensity": null, "raman_active": true, "kinetic_energy": "H 96%", "motion": "turns NH₂ groups"}, {"frequency_cm-1": 520, "symmetry": "Bu (⊥ b)", "relative_intensity": 0, "raman_active": false, "kinetic_energy": "H 83%", "motion": "turns NH₂ groups"}, {"frequency_cm-1": 534, "symmetry": "Bg", "relative_intensity": null, "raman_active": true, "kinetic_energy": "H 90%", "motion": "turns NH₂ groups"}, {"frequency_cm-1": 543, "symmetry": "Au (∥ b)", "relative_intensity": 43, "raman_active": false, "kinetic_energy": "H 90%", "motion": "turns NH₂ groups"}, {"frequency_cm-1": 554, "symmetry": "Ag", "relative_intensity": null, "raman_active": true, "kinetic_energy": "H 93%", "motion": "turns NH₂ groups"}, {"frequency_cm-1": 583, "symmetry": "Ag", "relative_intensity": null, "raman_active": true, "kinetic_energy": "H 95%", "motion": "turns NH₂ groups"}, {"frequency_cm-1": 635, "symmetry": "Au (∥ b)", "relative_intensity": 28, "raman_active": false, "kinetic_energy": "H 89%", "motion": "turns NH₂ groups"}, {"frequency_cm-1": 640, "symmetry": "Bu (⊥ b)", "relative_intensity": 34, "raman_active": false, "kinetic_energy": "H 95%", "motion": "turns NH₂ groups"}, {"frequency_cm-1": 664, "symmetry": "Bg", "relative_intensity": null, "raman_active": true, "kinetic_energy": "H 96%", "motion": "turns NH₂ groups"}, {"frequency_cm-1": 678, "symmetry": "Ag", "relative_intensity": null, "raman_active": true, "kinetic_energy": "H 95%", "motion": "turns NH₂ groups"}, {"frequency_cm-1": 714, "symmetry": "Au (∥ b)", "relative_intensity": 0, "raman_active": false, "kinetic_energy": "H 97%", "motion": "turns NH₂ groups"}, {"frequency_cm-1": 1506, "symmetry": "Bu (⊥ b)", "relative_intensity": 22, "raman_active": false, "kinetic_energy": "H 91%", "motion": "bends NH₂ groups"}, {"frequency_cm-1": 1529, "symmetry": "Ag", "relative_intensity": null, "raman_active": true, "kinetic_energy": "H 92%", "motion": "bends NH₂ groups"}, {"frequency_cm-1": 1529, "symmetry": "Bg", "relative_intensity": null, "raman_active": true, "kinetic_energy": "H 92%", "motion": "bends NH₂ groups"}, {"frequency_cm-1": 1540, "symmetry": "Au (∥ b)", "relative_intensity": 0, "raman_active": false, "kinetic_energy": "H 92%", "motion": "bends NH₂ groups"}, {"frequency_cm-1": 1540, "symmetry": "Ag", "relative_intensity": null, "raman_active": true, "kinetic_energy": "H 92%", "motion": "bends NH₂ groups"}, {"frequency_cm-1": 1553, "symmetry": "Au (∥ b)", "relative_intensity": 1, "raman_active": false, "kinetic_energy": "H 92%", "motion": "bends NH₂ groups"}, {"frequency_cm-1": 1559, "symmetry": "Bu (⊥ b)", "relative_intensity": 32, "raman_active": false, "kinetic_energy": "H 92%", "motion": "bends NH₂ groups"}, {"frequency_cm-1": 1560, "symmetry": "Bg", "relative_intensity": null, "raman_active": true, "kinetic_energy": "H 92%", "motion": "bends NH₂ groups"}, {"frequency_cm-1": 3401, "symmetry": "Bg", "relative_intensity": null, "raman_active": true, "kinetic_energy": "H 95%", "motion": "stretches N–H symmetrically"}, {"frequency_cm-1": 3402, "symmetry": "Ag", "relative_intensity": null, "raman_active": true, "kinetic_energy": "H 95%", "motion": "stretches N–H symmetrically"}, {"frequency_cm-1": 3402, "symmetry": "Bu (⊥ b)", "relative_intensity": 25, "raman_active": false, "kinetic_energy": "H 95%", "motion": "stretches N–H symmetrically"}, {"frequency_cm-1": 3402, "symmetry": "Au (∥ b)", "relative_intensity": 9, "raman_active": false, "kinetic_energy": "H 95%", "motion": "stretches N–H symmetrically"}, {"frequency_cm-1": 3417, "symmetry": "Bu (⊥ b)", "relative_intensity": 8, "raman_active": false, "kinetic_energy": "H 95%", "motion": "stretches N–H symmetrically"}, {"frequency_cm-1": 3418, "symmetry": "Bg", "relative_intensity": null, "raman_active": true, "kinetic_energy": "H 95%", "motion": "stretches N–H symmetrically"}, {"frequency_cm-1": 3419, "symmetry": "Au (∥ b)", "relative_intensity": 0, "raman_active": false, "kinetic_energy": "H 95%", "motion": "stretches N–H symmetrically"}, {"frequency_cm-1": 3419, "symmetry": "Ag", "relative_intensity": null, "raman_active": true, "kinetic_energy": "H 95%", "motion": "stretches N–H symmetrically"}, {"frequency_cm-1": 3495, "symmetry": "Bu (⊥ b)", "relative_intensity": 3, "raman_active": false, "kinetic_energy": "H 92%", "motion": "stretches N–H antisymmetrically"}, {"frequency_cm-1": 3496, "symmetry": "Bg", "relative_intensity": null, "raman_active": true, "kinetic_energy": "H 92%", "motion": "stretches N–H antisymmetrically"}, {"frequency_cm-1": 3500, "symmetry": "Bu (⊥ b)", "relative_intensity": 11, "raman_active": false, "kinetic_energy": "H 92%", "motion": "stretches N–H antisymmetrically"}, {"frequency_cm-1": 3500, "symmetry": "Au (∥ b)", "relative_intensity": 0, "raman_active": false, "kinetic_energy": "H 92%", "motion": "stretches N–H antisymmetrically"}, {"frequency_cm-1": 3501, "symmetry": "Bg", "relative_intensity": null, "raman_active": true, "kinetic_energy": "H 92%", "motion": "stretches N–H antisymmetrically"}, {"frequency_cm-1": 3501, "symmetry": "Ag", "relative_intensity": null, "raman_active": true, "kinetic_energy": "H 92%", "motion": "stretches N–H antisymmetrically"}, {"frequency_cm-1": 3502, "symmetry": "Au (∥ b)", "relative_intensity": 0, "raman_active": false, "kinetic_energy": "H 92%", "motion": "stretches N–H antisymmetrically"}, {"frequency_cm-1": 3504, "symmetry": "Ag", "relative_intensity": null, "raman_active": true, "kinetic_energy": "H 92%", "motion": "stretches N–H antisymmetrically"}]}}, "ground_state": {"method": "r²SCAN", "program": "dft", "energy_above_hull_meV_per_atom": 0, "magnetic_order": "none"}, "notes_on_the_results": {"notes": ["The second strongest line, at 279 cm⁻¹, is 100% as strong as the strongest, so a small error could make them change places. No line or strength counts as a value, since the structure is unstable.", "The Born charges, as means over directions and each element's atoms, are 1.12 for K, 3.27 for Y, −1.37 for N and 0.14 for H. A line's dipole needn't follow from the mean Born charges, since their principal values run from −2.00 to −0.85 for N and from −0.19 to 0.37 for H.", "An imaginary frequency means that in r²SCAN the crystal would distort along that vibration. Moving the atoms along the vibration at 97i cm⁻¹ would lower the space group to Cc."]}, "run_times": {"this_property": ["r²SCAN DFPT Γ-point phonons, permittivity and Born charges with their ground state (28 atoms, 40 k-points, further k-points of its own for the field's response): 23 s on 16 vCPUs (AMD EPYC)."]}}